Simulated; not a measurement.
{"formula": "Sr2CrRuO6", "space_group": "C2/m", "property": "orbital make-up of the electronic states", "method": {"name": "r²SCAN+U (U = 1 eV on Cr), with Löwdin's projections of the states", "program": "our DFT code", "known_error": "In our tests on eleven compounds of Cr to Ni, VASP's U, which acts on other orbitals than our DFT code's, gave the d states 1 to 9 points more of the valence edge, in one made the lowest empty state another band's, and moved the d states' centre up by up to 0.4 eV and the anion's p down by up to 0.6 in the five where those were compared, while another choice of orbitals often changes a share by 10 to 60% of itself."}, "notes": ["Our DFT code projects the states on free atoms' orbitals, made orthogonal by Löwdin's method, and our own script averages over energy, so counts and shares are approximate.", "A shell's centre is the mean energy of the middle 80% of its filled states, over all its element's atoms, and its marks are the means around their 10% and 90% points. Its count includes its share of the bonds, so a formally empty shell has one too.", "What a shell has below the lowest energy that is counted, as in the 2s bands of N, O and F, is left out, so its count can be short.", "Energies are from the valence-band top, and states are counted down to −12 eV. A shell may have gaps between its marks, so its centre is a mean and needn't be a level. Weight in a distant band can pull a mark far out, and the centre too.", "The U lowers the filled states of the shell that it acts on and raises the empty ones, so these figures depend on its size.", "The shares of the highest filled and the lowest empty state are means over any states that are degenerate with them. Those within 0.3 eV can differ, since a flatter band nearby can outweigh that state.", "The rest of the states lies in shells that aren't named, such as most elements' outer s, or in no orbital, as between the atoms. Most metals' empty p shells aren't projected on, so their neighbours' counts and shares take in part of that weight.", "The empty d shell of Sr is projected on for the shares, and not for the counts.", "The d shell of Sr is wide enough to take in part of the neighbours' states, so its weight in the filled states can be too high.", "The remaining notes are on the crystal's structure and ground state.", "r²SCAN+U can choose the wrong magnetic order, or give one to a crystal that really has none."], "caution": "The crystal's structure or ground state is in some doubt; see the notes after the results.", "values": {"filled_shells": {"Cr 3d": {"electrons_per_atom": 4.1, "centre_eV": -2.83, "lower_mark_eV": -5.6, "upper_mark_eV": -0.3}, "Ru 4d": {"electrons_per_atom": 5.6, "centre_eV": -4.57, "lower_mark_eV": -6.5, "upper_mark_eV": -0.6}, "O 2p": {"electrons_per_atom": 5.1, "centre_eV": -3.26, "lower_mark_eV": -6.0, "upper_mark_eV": -1.0}}, "shares_within_0.3_eV_of_the_valence_band_top_percent": {"O 2p": 50, "Cr 3d": 30, "Ru 4d": 15, "Sr 4d": 3, "the rest": 2}, "shares_within_0.3_eV_of_the_conduction_band_bottom_percent": {"Ru 4d": 57, "O 2p": 29, "Cr 3d": 6, "Sr 4d": 4, "the rest": 4}, "shares_of_the_highest_filled_state_percent": {"Cr 3d": 49, "O 2p": 46, "Sr 4d": 3, "the rest": 2}, "shares_of_the_lowest_empty_state_percent": {"Ru 4d": 65, "O 2p": 27, "Sr 4d": 1, "the rest": 6}}, "structure": {"cell": {"a": 9.524, "b": 5.493, "c": 5.522, "beta": 125.43}, "sites": [["Sr", "4i", 0.2501, 0, 0.7492], ["Cr", "2a", 0, 0, 0], ["Ru", "2d", 0, 0.5, 0.5], ["O", "4i", 0.2508, 0, 0.2141], ["O", "8j", 0.0189, 0.2507, 0.2698]], "relaxed_in": "r²SCAN+U (U = 1 eV on Cr)", "starting_structure": "a calculated one from the Alexandria database"}, "ground_state": {"method": "r²SCAN+U", "program": "our DFT code", "energy_above_hull_meV_per_atom": 0, "magnetic_order": "ferrimagnetic"}, "notes_on_the_results": {"notes": ["The remaining notes are on the crystal's structure and ground state.", "The crystal's relaxation began in space group P2_1/c with 20 atoms in the primitive cell, and ended within 0.03 Å of the higher symmetry of space group C2/m.", "The crystal has moments on Ru, which has no U, and in our tests on such compounds the gap in r²SCAN+U was typically a third of HSE06's.", "The ground state leaves out spin–orbit coupling, which is strong on Ru, and can change or remove the moments, and with them the order and any gap."]}, "run_times": {"this_property": ["Our DFT code, r²SCAN+U single point with density of states, 2 runs (20 atoms, 100 k-points, 700-point k-mesh for the density of states, spin-polarised): 69 s to 3.1 min each on 16 vCPUs.", "Of these, the runs added for the analysis of the shells (methods run: r²SCAN+U) used 18 vCPU-minutes.", "Of these, the runs added for the analysis of the band edges (methods run: r²SCAN+U) used 50 vCPU-minutes.", "A calculation may also rest on runs that weren't added for it."]}}